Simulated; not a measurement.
{"formula": "Ni5Pt", "space_group": "P-62m", "property": "magnetocrystalline anisotropy and orbital moments", "method": {"name": "r²SCAN with spin–orbit coupling, in the projected form, by second variation, summed by tetrahedra, without the spins' canting", "program": "dft", "known_error": "On 20 ferromagnetic metals in our tests, given their measured structures and orders, it had the measured easy direction for 16 and the anisotropy constant within a factor of two for 10, but another order can reverse its sign. r²SCAN has no unique form for spins that can tilt. On 60 random magnets with small cells, in the DFT code but with smearing, older PAW data and coarser k-meshes, the spin–orbit part in its multicollinear form, which we trust less, differed from the projected form's by a median of 21%, and had the other sign for 6."}, "notes": ["With so heavy an element, second variation can be a third off a self-consistent result.", "The anisotropy is for 0 K, and includes the dipolar energy. We haven't tested the orbital moments against measurements.", "An element's sites are numbered as they come in the structure.", "The remaining notes are on the crystal's structure and ground state.", "r²SCAN can give a metal moments that are too large, or that the real one lacks, and can choose the wrong order."], "caution": "The crystal's structure or ground state is in some doubt; see the notes after the results.", "structure": {"cell": {"a": 4.369, "c": 4.164}, "sites": [["Ni", "2c", "1/3", "2/3", 0], ["Ni", "3g", 0.3444, 0, 0.5], ["Pt", "1a", 0, 0, 0]], "relaxed_in": "r²SCAN", "starting_structure": "a calculated one from the Alexandria database"}, "values": {"anisotropy_constant_MJ_per_m3": -9.41, "anisotropy_energy_meV_per_magnetic_atom": -0.81, "easy_plane_at_right_angles_to": "c", "direction_is_clear_of_the_k_point_error": true, "field_that_turns_it_out_of_the_plane_T": 34, "spin_magnetisation_T": 0.7, "orbital_moments_μB": {"spins along c": {"Ni1": 0.008, "Ni2": 0.05, "Pt": 0.133}, "spins along a": {"Ni1": 0.033, "Ni2": 0.041, "Pt": 0.128}}}, "ground_state": {"method": "r²SCAN", "program": "dft", "energy_above_hull_meV_per_atom": 57, "magnetic_order": "ferromagnetic"}, "notes_on_the_results": {"notes": ["Spin–orbit coupling is added to the collinear state by second variation. In r²SCAN the spin moments within atomic spheres are Ni1 0.77, Ni2 0.86, Pt 0.37 μB. The magnetic atoms are taken to be those of Ni1 and Ni2.", "The spins lie in the plane at right angles to c. Along c they cost 0.81 meV per magnetic atom more, so K = −9.41 MJ/m³, to within about 0.63 from the k-points and how they are summed.", "In meV per magnetic atom, the energy along a less that along c is made of −0.70 from spin–orbit coupling in second variation with smearing, −0.11 from removing the smearing and +0.00 from the dipolar fields between the atoms (without a sample's shape). Half the change in each element's spin–orbit energy is Ni −0.05, Pt −0.62. That splits what two elements cause together equally between them, and would add up to the first part if second order were exact.", "Orbital moments are means over a site's atoms, projected on orthogonalised (Löwdin) atomic orbitals, in second variation, and positive where parallel to the atom's spin.", "As a magnet it has no easy axis, and so no magnetic hardness.", "The dipolar part is summed over the spin density of the run without spin–orbit coupling. It leaves out each atom's field on itself, taking an atom to be all the points that lie nearest to it.", "In its projected form, r²SCAN sees the spin density only along the direction that is being tested, so a tilt of the spins away from that direction has no exchange field. Symmetry lets the spins cant when they lie along some of these directions. The projected form leaves out the energy of that canting, which can exceed the whole anisotropy, and reverse its sign.", "The finest k-mesh has 19,683 points. The directions' energies are summed on it by tetrahedra, which have no smearing but converge more slowly with the k-mesh. The density, the spin and orbital moments and the elements' shares have a Gaussian smearing of 0.1 eV. The PAW data and the cutoff, of 627 eV, are the defaults of the DFT code.", "The remaining notes are on the crystal's structure and ground state.", "Another structure of this formula, one from Alexandria in space group Cmmm, lies 49 meV per atom below the crystal."]}, "run_times": {"this_property": ["r²SCAN single point (6 atoms, 9×9×9 k-mesh, spin-polarised): 45 s on 4 vCPUs (Intel Xeon).", "NumPy and SciPy, dipolar sum over the spin density: 6 s on 4 vCPUs (Intel Xeon).", "r²SCAN single point with force-theorem magnetic anisotropy, continued from the converged state, 2 runs (6 atoms, 9×9×9 k-mesh, spin-polarised): 6.8 min (18×18×18 k-mesh for the non-self-consistent bands) and 13 min (27×27×27 k-mesh for the non-self-consistent bands) on 4 vCPUs (Intel Xeon).", "Together these used 83 vCPU-minutes."]}}